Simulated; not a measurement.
{"formula": "Ni5Pt", "space_group": "P-62m", "property": "relaxed structure and formation energy", "method": {"name": "r²SCAN", "program": "our DFT code", "known_error": "On magnetic metals in our tests, it missed measured formation enthalpies by 0.08 eV per atom and volumes by 2% on average. Its competing phases and elements may have used any of our builds. Put on one zero, their energies agreed within 0.13 meV per atom in nine of ten, but about one magnetic run in fifty ended in another state."}, "notes": ["A learned potential took the relaxation's first steps, and DFT finished it. No distortion of lower symmetry was looked for, except any that an order of spins or orbitals brings, so the crystal may be unstable against one.", "The values with spin–orbit coupling rest on a further run, with no atom moved and the spins started along c. All the others leave it out.", "The hull is built from a list of measured and predicted phases of these elements, in the same method. Most of those were relaxed by a learned potential and then loosely by DFT, which in a few left the potential's cell as it was.", "In our tests the cohesive energies of 22 transition metals missed by 0.4 eV per atom on average, and a compound carries its elements' errors in proportion.", "The states at the Fermi level are averaged over about 0.1 eV.", "A label such as Ni1 counts that element's sites, in the structure's order.", "The formation energy is relative to ferromagnetic fcc Ni and fcc Pt.", "r²SCAN can give a metal moments that are too large, or that the real one lacks, and can choose the wrong order."], "values": {"formation_energy_eV_per_atom": -0.003, "energy_above_hull_meV_per_atom": 57, "cohesive_energy_eV_per_atom": 4.83, "band_gap_eV": 0.0, "states_at_fermi_level_per_eV_per_atom": 1.38, "unenhanced_sommerfeld_coefficient_mJ_per_K2_per_mol_of_atoms": 3.24, "density_g_per_cm3": 11.79, "volume_Å3_per_atom": 11.47, "magnetic_order": "ferromagnetic", "kind_of_order_is_decided_in_this_method": true, "net_moment_μB_per_formula_unit": 4.15, "formation_energy_with_spin_orbit_eV_per_atom": -0.004, "band_gap_with_spin_orbit_eV": 0.0, "states_at_fermi_level_with_spin_orbit_per_eV_per_atom": 1.39, "dimensions_of_bonding": 3, "is_polar": false, "nearest_neighbours_Å": {"Ni–Ni": 2.48, "Ni–Pt": 2.52}, "neighbours": {"Ni1": "9 Ni (3 at 2.52 and 6 at 2.53 Å) and 3 Pt at 2.52 Å [anticuboctahedron]", "Ni2": "10 Ni (4 at 2.48, 4 at 2.53 and 2 at 2.61 Å) and 2 Pt at 2.57 Å [anticuboctahedron]", "Pt": "12 Ni (6 at 2.52 and 6 at 2.57 Å) [anticuboctahedron]"}, "lowest_mixture_of_other_formulas": [{"formula": "Ni3Pt", "space_group": "Pm-3m", "share_of_atoms": 0.667, "formation_energy_eV_per_atom": -0.09, "structure_is_from": "the Materials Project"}, {"formula": "Ni", "share_of_atoms": 0.333}], "energy_above_that_mixture_meV_per_atom": 57}, "structure": {"cell": {"a": 4.369, "c": 4.164}, "sites": [["Ni", "2c", "1/3", "2/3", 0], ["Ni", "3g", 0.3444, 0, 0.5], ["Pt", "1a", 0, 0, 0]], "relaxed_in": "r²SCAN", "before_relaxation": {"source": "a calculated one from the Alexandria database", "space_group": "P-62m", "cell": {"a": 4.409, "c": 4.187}, "sites": [["Ni", "2c", "1/3", "2/3", 0], ["Ni", "3g", 0.3413, 0, 0.5], ["Pt", "1a", 0, 0, 0]]}}, "repeats": [{"of": "relaxation and ground state", "report": ["VASP relaxed Ni₅Pt again in r²SCAN, from our DFT code's structure but with its own starting spins, with VASP's own PAW files and energies of the elements. Our DFT code's values are in brackets.", "It has space group P-62m, with a = 4.369 Å (4.369 Å), c = 4.163 Å (4.164 Å), and no atom shifted by more than 0.001 Å within the cell.", "Formation energy: −0.001 eV per atom (−0.003).", "Volume: 11.47 Å³ per atom (11.47).", "Gap: 0.00 eV (0.00).", "Net moment: 4.15 μB per formula unit (4.15).", "Largest site moment: 0.86 μB (0.86).", "Magnetism: ferromagnetic, with a net moment of 4.15 μB per formula unit (μ₀M = 0.703 T). The moments within atomic spheres, whose radii are about 0.4 of each atom's shortest bond and so grow with it, are Ni1 0.77, Ni2 0.86, Pt 0.38 μB.", "This is the lowest state found from 12 collinear starts. On the structure relaxed from parallel spins, rougher runs with fewer k-points give the states these energies in meV per Ni, by the share of pairs that are opposed: parallel, 0; 1/3 of Ni2–Ni2 at 2.48 Å, 1/6 of Ni1–Pt at 2.52 Å and 1/6 of Ni1–Ni2 at 2.53 Å, +38; none of Ni2–Ni2 at 2.48 Å, none of Ni1–Pt at 2.52 Å and half of Ni1–Ni2 at 2.53 Å (0.2 μB on Pt), +44. With each relaxed and with the full k-points, the best other state of short period (none of Ni2–Ni2 at 2.48 Å, none of Ni1–Pt at 2.52 Å and half of Ni1–Ni2 at 2.53 Å) lies 41 meV per Ni higher. An order that turns over less often, as with two layers up and two down, or unevenly, as with one spin in four, lies closer to parallel spins, at +34 meV per Ni with the full k-points, but isn't counted as the best other state. The list leaves out further states, from +70 up."], "run_times": {"this_calculation": ["The learned potential PET-OMat, finite-difference Hessian to precondition DFT's relaxation, 6 runs: from 7 s (6 atoms) to 13 s (24 atoms) on 4 vCPUs, summing to 55 s."]}}], "notes_on_the_results": {"notes": ["Another structure of this formula, one from Alexandria in space group Cmmm, lies 49 meV per atom below the crystal. That structure has a formation energy of −0.052 eV per atom and 11.4 Å³ per atom, and is listed with 6 atoms in its primitive cell. On its own mesh of k-points, that structure's gap is zero in r²SCAN."]}, "run_times": {"relaxation_and_ground_state": ["The learned potential PET-OMat, first guess at the structure, which DFT may not use (6 atoms): 9 s on 4 vCPUs (AMD EPYC).", "Our DFT code, r²SCAN single point, 14 runs: from 14 s (6 atoms, 162 k-points, spin-polarised) to 74 s (12 atoms, 288 k-points, spin-polarised, light settings) on 4 vCPUs (Intel Xeon), summing to 9.5 min.", "Our DFT code, r²SCAN single point, 5 runs (spin-polarised): from 15 s (12 atoms, 320 k-points, light settings) to 1.9 min (24 atoms, 432 k-points) on 16 vCPUs (AMD EPYC), summing to 3.2 min.", "Our DFT code, r²SCAN relaxation, 6 runs (spin-polarised): from 11 s (6 atoms, 9×9×9 k-mesh, 7 steps) to 62 s (24 atoms, 140 k-points, 6 steps) on 16 vCPUs, summing to 2.8 min.", "Our DFT code, r²SCAN single point with band energies (6 atoms, 12×12×12 k-mesh, bands at 255 k-points, spin-polarised): 22 s on 16 vCPUs (AMD EPYC).", "Our DFT code, r²SCAN single point with density of states (6 atoms, 7×7×7 k-mesh, 14×14×14 k-mesh for the density of states, spin-polarised): 36 s on 4 vCPUs (Intel Xeon).", "Our DFT code, r²SCAN+SOC single point with density of states (6 atoms, 7×7×7 k-mesh, 14×14×14 k-mesh for the density of states): 28 s on 16 vCPUs (AMD EPYC).", "Together these used 2.5 vCPU-hours."]}}